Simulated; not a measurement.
{"material": "I4₁/amd Mo₂N(001) on Pm-3n Mo₃Si(100)", "family": "joints between two conductors", "design": {"substrate": "Mo3Si", "film": "Mo2N", "fit": 1}, "method": "One abrupt interface between two stoichiometric slabs in vacuum, at 0 K, with the film strained to the substrate. Indices are on the axes of each space group's standard setting. Each crystal was relaxed beforehand in r²SCAN+rVV10 in VASP. The learned potential PET-MAD ranked its faces and endings, and with D3 chose the arrangement, and but for magnetic metals and some other magnets set the film's thinning and inner displacements and each slab's far face, which DFT holds as they are. r²SCAN+rVV10 in our DFT code (PAW, 480 eV, dipole correction) relaxed up to 6 Å on each side of the interface, and the same atoms of each slab alone, for up to three pairs of endings. The values are those of the pair with the highest work of separation less the cost of its two cuts, which is the potential's less what the bare slabs gain in DFT.", "check_against_measurements": {"summary": "The works were compared with published values for 30 pairs. The 6 pairs of solid elements, whose values rest on estimated surface energies, were 0.27 J/m² off (root mean square), but the 24 of a metal on a carbide, nitride or boride, mostly measured as liquid drops and then raised by 28% (the median by which the solid metals' calculated surface energies exceed their liquids' measured surface tensions), were 1.3 J/m² too high on average, and their differences hardly beat predicting none (1.15 against 1.26 J/m²). The work functions of 41 faces, nearly all of elements, were 0.31 eV off, and 0.11 eV too low on average. Works between other compounds, and the distance, are unchecked. About a fifth of the library was added after this comparison: most of its magnets, ordered alloys and semimetals, every crystal of over 24 atoms, and those with Pr, Nd or a noble gas.", "properties": {"work of separation": {"bar": "missed, with an error in a change of 1.18 J/m², against a bar of 0.45 and 1.44 for predicting no change", "least_change_taken_as_resolved": "1.45 J/m²"}, "contact potential": {"bar": "missed, with an error in a change of 0.41 eV, against a bar of 0.30 and 0.82 for predicting no change", "least_change_taken_as_resolved": "0.45 eV"}}}, "warnings": ["Nothing tests how far the two crystals would react in time, or whether this interface could be grown. Other faces, endings or oxygen contents can give very different values."], "caution": "Some of these results are doubtful; see the notes after them.", "substrate": {"formula": "Mo3Si", "space_group": "Pm-3n", "lattice_lengths_A": [4.884, 4.884, 4.884], "face": "(100)", "cells_in_the_ending": 1, "outer_planes_before_relaxing": "Mo, Mo₂Si at 1.2 Å, Mo at 2.4 Å", "on_the_relaxed_bare_face": "each element's outermost atom lies at a depth of 0.0 Å for Mo and 1.0 Å for Si", "bare_work_function_eV": 4.09}, "film": {"formula": "Mo2N", "space_group": "I4_1/amd", "lattice_lengths_A": [4.255, 4.255, 7.913], "face": "(001)", "cells_in_the_ending": 1, "outer_planes_before_relaxing": "Mo₂N, Mo₂N at 2.1 Å", "on_the_relaxed_bare_face": "each element's outermost atom lies at a depth of 0.0 Å for N and 0.2 Å for Mo", "note": "The lattice lengths are the unstrained crystal's, and the bare levels the strained film's.", "bare_work_function_eV": 3.68}, "fit": "5 cells of Mo₂N(001) on 4 of Mo₃Si(100), with [120] along [010], in 95.4 Å² and 170 atoms; the film is strained by +2.7% and +2.7% in the plane and −2.4% along its normal", "values": {"work_of_separation_J_per_m2": 4.16, "shortest_distance_across_A": 2.04, "contact_potential_eV": -0.41}, "standard_errors": {}, "definitions": {"work_of_separation_J_per_m2": "The energy to part the interface into two relaxed slabs, with the film still strained.", "shortest_distance_across_A": "The shortest distance between an atom of the substrate and one of the film.", "contact_potential_eV": "The film's work function less the substrate's, on the bare faces that join."}, "search": ["the learned potential PET-MAD, with D3's dispersion, relaxed 32 placings of 2 pairs of endings, and has a work of separation of 4.27 J/m² for this one", "Mo₃Si ends, before relaxing and in one cell of its face, in Mo, Mo₂Si at 1.2 Å, Mo at 2.4 Å", "Mo₂N ends, before relaxing and in one cell of its face, in Mo₂N, Mo₂N at 2.1 Å"], "other_endings": ["in the same DFT with Mo₃Si ending in Mo₂Si, Mo at 1.2 Å, Mo₂Si at 2.4 Å, which ranks 0.49 J/m² behind: contact potential −1.04 eV and work of separation 3.66 J/m², with a bare work function of 4.72 eV for Mo₃Si and N–Mo nearest across (its joined cell's furthest atom, of N, moved 0.43 Å)"], "bonding": "shortest distance across 2.04 Å (N–Mo, the film's atom first); contacts within 1.17 times their covalent radii and 0.7 Å of both atoms' shortest: N–Mo 5.2 per nm² at 2.04–2.21 Å, Mo–Si 5.2 per nm² at 2.44–3.07 Å, Mo–Mo 25.1 per nm² at 2.52–3.21 Å", "structure": {"cell_A": [[9.769, 0.0, 0.0], [0.0, 9.769, 0.0], [0.0, 0.0, 35.84]], "symbols": "Mo Mo Si Mo Mo Mo Si Mo Mo Mo Si Mo Mo Mo Si Mo Mo Mo Si Mo Mo Mo Si Mo Mo Mo Si Mo Mo Mo Si Mo Mo Mo Si Mo Mo Mo Si Mo Mo Mo Si Mo Mo Mo Si Mo Mo Mo Si Mo Mo Mo Si Mo Mo Mo Si Mo Mo Mo Si Mo Mo Mo Si Mo Mo Mo Si Mo Mo Mo Si Mo Mo Mo Si Mo Mo N Mo Mo N Mo Mo N Mo Mo N Mo Mo N Mo Mo N Mo Mo N Mo Mo N Mo Mo N Mo Mo N Mo Mo N Mo Mo N Mo Mo N Mo Mo N Mo Mo N Mo Mo N Mo Mo N Mo Mo N Mo Mo N Mo Mo N Mo Mo N Mo Mo N Mo Mo N Mo Mo N Mo Mo N Mo Mo N Mo Mo N Mo Mo N Mo Mo N Mo Mo N Mo", "substrate_atoms": 80, "positions_from_the_learned_potential_A": [[1.27, 9.76, 6.96], [3.62, 0.0, 6.96], [2.44, 2.44, 6.84], [0.0, 2.44, 7.78], [2.44, 1.23, 9.22], [2.44, 3.66, 9.22], [0.0, 0.0, 9.21], [0.0, 2.44, 10.35], [1.22, 0.0, 11.6], [3.66, 0.0, 11.6], [2.44, 2.44, 11.6], [0.01, 2.45, 12.83], [2.45, 1.23, 14.04], [2.44, 3.66, 14.02], [0.02, 0.01, 14.04], [0.04, 2.46, 15.32], [1.25, 9.76, 16.45], [3.67, 9.75, 16.48], [2.45, 2.48, 16.46], [0.15, 2.39, 17.86], [1.27, 4.88, 6.96], [3.62, 4.88, 6.96], [2.44, 7.33, 6.84], [0.0, 7.33, 7.78], [2.44, 6.11, 9.22], [2.44, 8.55, 9.22], [0.0, 4.89, 9.21], [0.0, 7.33, 10.35], [1.22, 4.88, 11.6], [3.66, 4.88, 11.6], [2.44, 7.33, 11.6], [0.0, 7.32, 12.83], [2.43, 6.09, 13.98], [2.45, 8.56, 13.97], [0.01, 4.89, 14.06], [9.73, 7.35, 15.32], [1.19, 4.97, 16.54], [3.65, 4.89, 16.43], [2.51, 7.35, 16.19], [9.44, 7.34, 17.89], [6.15, 9.76, 6.96], [8.5, 0.0, 6.96], [7.33, 2.44, 6.84], [4.88, 2.44, 7.78], [7.33, 1.23, 9.22], [7.33, 3.66, 9.22], [4.89, 0.0, 9.21], [4.88, 2.44, 10.35], [6.11, 0.0, 11.6], [8.55, 0.0, 11.6], [7.33, 2.44, 11.6], [4.88, 2.44, 12.81], [7.33, 1.21, 13.98], [7.33, 3.66, 13.99], [4.88, 0.01, 14.04], [4.86, 2.45, 15.28], [6.13, 9.77, 16.41], [8.56, 0.0, 16.4], [7.34, 2.42, 16.32], [5.08, 2.35, 17.78], [6.15, 4.88, 6.96], [8.5, 4.88, 6.96], [7.33, 7.33, 6.84], [4.88, 7.33, 7.78], [7.33, 6.11, 9.22], [7.33, 8.55, 9.22], [4.89, 4.89, 9.21], [4.88, 7.33, 10.35], [6.11, 4.88, 11.6], [8.55, 4.88, 11.6], [7.33, 7.33, 11.6], [4.89, 7.33, 12.78], [7.34, 6.1, 14.02], [7.34, 8.55, 14.01], [4.89, 4.88, 14.02], [4.92, 7.32, 15.19], [6.09, 4.85, 16.46], [8.49, 4.84, 16.44], [7.29, 7.35, 16.42], [4.87, 7.25, 17.65], [6.02, 7.49, 28.75], [7.18, 9.34, 29.0], [3.24, 6.41, 28.65], [8.08, 6.45, 27.03], [6.15, 7.35, 26.79], [5.21, 5.41, 26.87], [9.05, 8.37, 25.08], [8.07, 6.36, 24.94], [6.16, 7.43, 24.76], [7.13, 9.37, 23.05], [9.1, 8.42, 23.07], [4.21, 8.44, 22.87], [6.2, 7.44, 21.29], [7.12, 9.45, 20.98], [3.24, 6.39, 20.96], [7.26, 6.22, 18.76], [5.98, 7.7, 19.31], [4.92, 4.9, 19.1], [2.12, 9.44, 28.75], [3.28, 1.52, 29.0], [9.1, 8.37, 28.65], [4.18, 8.4, 27.03], [2.25, 9.3, 26.79], [1.3, 7.36, 26.87], [5.14, 0.55, 25.08], [4.16, 8.32, 24.94], [2.25, 9.39, 24.76], [3.19, 1.49, 23.12], [5.19, 0.57, 23.09], [0.25, 0.58, 22.85], [2.17, 9.34, 21.33], [3.13, 1.57, 21.06], [9.07, 8.27, 21.01], [4.35, 9.01, 19.41], [2.29, 9.34, 19.31], [2.29, 7.45, 18.6], [4.07, 3.58, 28.75], [5.23, 5.43, 29.0], [1.28, 2.5, 28.65], [6.13, 2.54, 27.03], [4.2, 3.44, 26.79], [3.26, 1.5, 26.87], [7.1, 4.46, 25.08], [6.12, 2.46, 24.94], [4.2, 3.52, 24.76], [5.17, 5.46, 23.12], [7.16, 4.49, 23.07], [2.27, 4.46, 22.86], [4.14, 3.45, 21.2], [5.16, 5.57, 21.04], [1.12, 2.65, 20.97], [7.25, 2.99, 18.8], [3.84, 3.19, 19.16], [2.65, 1.52, 18.86], [0.16, 5.54, 28.75], [1.32, 7.39, 29.0], [7.14, 4.46, 28.65], [2.22, 4.49, 27.03], [0.29, 5.4, 26.79], [9.12, 3.45, 26.87], [3.19, 6.41, 25.08], [2.21, 4.41, 24.94], [0.3, 5.48, 24.76], [1.29, 7.45, 23.21], [3.24, 6.45, 23.05], [8.09, 6.46, 22.89], [0.41, 5.52, 21.37], [1.24, 7.37, 21.13], [7.07, 4.56, 20.98], [2.25, 4.48, 19.22], [1.0, 5.9, 18.43], [9.37, 4.66, 19.14], [7.98, 1.63, 28.75], [9.14, 3.48, 29.0], [5.19, 0.55, 28.65], [0.27, 0.58, 27.03], [8.11, 1.49, 26.79], [7.16, 9.31, 26.87], [1.24, 2.51, 25.08], [0.26, 0.5, 24.94], [8.11, 1.57, 24.76], [9.06, 3.46, 23.05], [1.3, 2.52, 23.03], [6.19, 2.58, 22.89], [8.14, 1.54, 21.17], [8.98, 3.55, 20.93], [5.27, 0.83, 21.1], [0.26, 0.06, 19.13], [8.44, 1.36, 19.07], [7.31, 9.18, 18.84]], "relaxed_positions_A": [[1.27, 9.76, 6.96], [3.62, 0.0, 6.96], [2.44, 2.44, 6.84], [0.0, 2.44, 7.78], [2.44, 1.23, 9.22], [2.44, 3.66, 9.22], [0.0, 0.0, 9.21], [0.0, 2.44, 10.35], [1.22, 0.0, 11.6], [3.66, 0.0, 11.6], [2.44, 2.44, 11.6], [0.01, 2.44, 12.83], [2.45, 1.23, 14.03], [2.44, 3.66, 14.02], [0.02, 0.01, 14.03], [0.02, 2.45, 15.34], [1.25, 9.76, 16.46], [3.66, 9.75, 16.49], [2.43, 2.46, 16.47], [0.08, 2.41, 17.89], [1.27, 4.88, 6.96], [3.62, 4.88, 6.96], [2.44, 7.33, 6.84], [0.0, 7.33, 7.78], [2.44, 6.11, 9.22], [2.44, 8.55, 9.22], [0.0, 4.89, 9.21], [0.0, 7.33, 10.35], [1.22, 4.88, 11.6], [3.66, 4.88, 11.6], [2.44, 7.33, 11.6], [-0.01, 7.32, 12.85], [2.44, 6.09, 14.0], [2.45, 8.56, 13.98], [0.0, 4.88, 14.08], [9.75, 7.33, 15.36], [1.19, 4.97, 16.58], [3.62, 4.92, 16.46], [2.52, 7.37, 16.23], [9.43, 7.31, 17.92], [6.15, 9.76, 6.96], [8.5, 0.0, 6.96], [7.33, 2.44, 6.84], [4.88, 2.44, 7.78], [7.33, 1.23, 9.22], [7.33, 3.66, 9.22], [4.89, 0.0, 9.21], [4.88, 2.44, 10.35], [6.11, 0.0, 11.6], [8.55, 0.0, 11.6], [7.33, 2.44, 11.6], [4.88, 2.45, 12.81], [7.33, 1.21, 13.99], [7.33, 3.66, 14.01], [4.88, 0.01, 14.04], [4.85, 2.45, 15.28], [6.13, 9.77, 16.41], [8.57, -0.01, 16.38], [7.33, 2.4, 16.35], [5.0, 2.35, 17.76], [6.15, 4.88, 6.96], [8.5, 4.88, 6.96], [7.33, 7.33, 6.84], [4.88, 7.33, 7.78], [7.33, 6.11, 9.22], [7.33, 8.55, 9.22], [4.89, 4.89, 9.21], [4.88, 7.33, 10.35], [6.11, 4.88, 11.6], [8.55, 4.88, 11.6], [7.33, 7.33, 11.6], [4.9, 7.32, 12.78], [7.33, 6.1, 14.03], [7.34, 8.55, 14.01], [4.89, 4.88, 14.03], [4.91, 7.32, 15.2], [6.07, 4.83, 16.46], [8.47, 4.82, 16.48], [7.3, 7.33, 16.42], [4.92, 7.22, 17.65], [5.99, 7.51, 28.83], [7.15, 9.36, 29.08], [3.21, 6.44, 28.74], [8.05, 6.47, 27.11], [6.12, 7.37, 26.88], [5.18, 5.43, 26.96], [9.02, 8.39, 25.16], [8.04, 6.39, 25.02], [6.13, 7.46, 24.84], [7.11, 9.38, 23.15], [9.05, 8.42, 23.11], [4.15, 8.47, 22.93], [6.14, 7.46, 21.33], [7.15, 9.46, 21.06], [3.25, 6.34, 21.03], [7.23, 6.27, 18.8], [5.97, 7.81, 19.36], [4.9, 4.9, 19.12], [2.09, 9.47, 28.83], [3.25, 1.55, 29.08], [9.07, 8.39, 28.74], [4.15, 8.42, 27.11], [2.22, 9.33, 26.88], [1.27, 7.38, 26.96], [5.11, 0.58, 25.16], [4.13, 8.34, 25.02], [2.22, 9.41, 24.84], [3.15, 1.52, 23.2], [5.14, 0.61, 23.16], [0.24, 0.55, 22.95], [2.14, 9.37, 21.38], [3.1, 1.55, 21.13], [9.01, 8.31, 21.0], [4.28, 9.01, 19.42], [2.23, 9.28, 19.37], [2.4, 7.29, 18.67], [4.04, 3.61, 28.83], [5.2, 5.46, 29.08], [1.25, 2.53, 28.74], [6.1, 2.56, 27.11], [4.17, 3.47, 26.88], [3.23, 1.52, 26.96], [7.07, 4.48, 25.16], [6.09, 2.48, 25.02], [4.17, 3.55, 24.84], [5.13, 5.46, 23.19], [7.1, 4.51, 23.12], [2.23, 4.48, 22.94], [4.09, 3.4, 21.23], [5.19, 5.58, 21.09], [1.14, 2.61, 21.04], [7.21, 2.96, 18.81], [3.8, 3.16, 19.2], [2.62, 1.46, 18.83], [0.13, 5.56, 28.83], [1.29, 7.41, 29.08], [7.12, 4.48, 28.74], [2.19, 4.52, 27.11], [0.26, 5.42, 26.88], [9.09, 3.48, 26.96], [3.16, 6.44, 25.16], [2.18, 4.43, 25.02], [0.27, 5.5, 24.84], [1.27, 7.49, 23.29], [3.21, 6.48, 23.13], [8.06, 6.44, 22.96], [0.38, 5.56, 21.41], [1.23, 7.41, 21.23], [7.06, 4.54, 21.0], [2.24, 4.43, 19.28], [0.97, 5.85, 18.49], [9.34, 4.58, 19.2], [7.95, 1.65, 28.83], [9.11, 3.5, 29.08], [5.16, 0.57, 28.74], [0.24, 0.61, 27.11], [8.08, 1.51, 26.88], [7.14, 9.34, 26.96], [1.21, 2.53, 25.16], [0.23, 0.53, 25.02], [8.08, 1.6, 24.84], [9.06, 3.54, 23.15], [1.24, 2.55, 23.12], [6.17, 2.58, 22.95], [8.15, 1.58, 21.27], [9.02, 3.56, 21.05], [5.34, 0.73, 21.12], [0.22, -0.01, 19.08], [8.41, 1.35, 19.2], [7.23, 9.29, 18.78]], "largest_force_eV_per_A": 0.079}, "notes_on_the_results": {"warnings": ["The joined cell has rearranged, moving an atom of Mo in Mo₂N by 1.3 Å, and another search could end elsewhere.", "The crystals have begun to react or mix, and the values include that. These atoms have lost at least half of their shortest bonds to their own crystal, and are bonded to the other: 2 Mo of Mo₂N (from N to Mo)."]}, "run_times": ["structure search with the learned potential PET-MAD and D3 (170 atoms): 548 s on 16 vCPUs (AMD EPYC).", "r²SCAN+rVV10 relaxation of a slab in our DFT code, 5 runs (80 to 170 atoms): 69 to 1,109 s each on 16 vCPUs (AMD EPYC).", "r²SCAN+rVV10 single point of a slab in our DFT code, 2 runs (170 atoms): 194 to 203 s each on 60 vCPUs (AMD EPYC).", "r²SCAN+rVV10 single point of a slab in our DFT code, 3 runs (80 to 90 atoms): 78 to 112 s each on 16 vCPUs (AMD EPYC, Intel Xeon)."]}